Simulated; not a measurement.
{"formula": "TiS3", "space_group": "P2_1/m", "property": "the optical frequencies, with the atoms that move in each", "method": {"name": "lattice dynamics at Γ, starting from the crystal as relaxed in rev-vdW-DF2", "program": "VASP 6.6.1", "run_in": "rev-vdW-DF2", "as_run": ["VASP calculated the vibrations at Γ from displacements in rev-vdW-DF2, for the relaxed crystal."], "in_general": "The harmonic frequencies at the zone centre of the primitive cell are calculated in the ground state's own method and magnetic order, for a metal or an insulator. They leave out the longitudinal shift, anharmonicity and the rest of the zone, so they can't show that a crystal is stable. Against 15 or more crystals' measurements, r²SCAN's and HSE06's highest frequency was typically 2 or 3% off, more if soft. Our DFT code gives the force constants, or VASP the forces on displaced atoms, from which our own scripts take them. The scripts impose the crystal's symmetry and the acoustic sum rule, and find the modes."}, "notes": ["VASP calculated the vibrations at Γ from displacements in rev-vdW-DF2, for the relaxed crystal."], "values": {"lowest_optical_vibration_at_Γ_in_cm⁻¹": 81, "highest_vibration_at_Γ_without_the_longitudinal_shift_in_cm⁻¹": 532}, "structure": {"cell": {"a": 4.973, "b": 3.394, "c": 8.79, "beta": 97.21}, "sites": [["Ti", "2e", 0.2162, 0.25, 0.3465], ["S", "2e", 0.0313, 0.25, 0.823], ["S", "2e", 0.6182, 0.25, 0.8272], ["S", "2e", 0.7382, 0.25, 0.4491]], "relaxed_in": "rev-vdW-DF2", "starting_structure": "a measured one from the Crystallography Open Database"}, "notes_on_the_results": {"notes": ["Optical vibrations at Γ in cm⁻¹, each with the element that has the largest share of its kinetic energy: 81 (93% S), 83 (100% S), 92 (100% S), 95 (92% S), 117 (70% S), 127 (62% S), 174 (71% S), 198 (94% S), 208 (100% S), 210 (100% S), 265 (65% Ti), 265 (67% Ti), 286 (92% S), 289 (85% S), 295 (78% S), 307 (53% S), 330 (59% Ti), 360 (54% S), 390 (51% S), 528 (97% S), 532 (96% S). In a polar crystal these are the transverse frequencies.", "Each element's frequency in cm⁻¹, if one of its atoms moved in every primitive cell, all in step, with the other atoms held, as a root mean square over sites and directions: Ti 262 and S 263. That leaves out the forces between an atom and its own copies, the nearest 3.4 Å away, so an atom that moved alone could be far faster. The root mean square of all the frequencies at Γ, with the three acoustic ones as zero, is 263 cm⁻¹."]}, "run_times": {"this_calculation": ["VASP, rev-vdW-DF2 forces in one displaced cell for Γ phonons, 16 runs (8 atoms, 288 k-points): 2.1 to 4.0 min each on 16 vCPUs, summing to 48 min."]}}